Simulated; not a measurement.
{"film": "amorphous In–Ga–Zn oxide (In:Ga:Zn = 1:4:1)", "defect": "an oxygen vacancy", "method": "Plane-wave PAW DFT in VASP 6.6.1, with the potentials In_d, Ga_d_GW, Zn, O and H, at 450 eV, in a periodic amorphous cell of about 72 metal atoms, made self-consistent at the one k-point (¼, ¼, ¼). Each run begins with a rough one in PBEsol, which in a charged cell gives a BRMIX warning, as it starts from neutral atoms. Every run is a single point at a structure that r²SCAN relaxed in our DFT code, in a cell that a learned potential had quenched. A defect's structure is a minimum from a search about one site. It needn't be the lowest there, nor its charge the stable one. The cell has one defect for about 100 O, and a uniform background cancels any charge. Its O are matched to the perfect film's by the least movement, which also names any vacant site, and a distance from the defect is from the nearest of that site and its H. r²SCAN and LAK are meta-GGAs, and HSE06 is a screened hybrid. A quadrupole coupling, as NMR sees it, is C_Q = eQV_zz/h, where V_zz is the largest principal value in size of the electric field gradient at the nucleus, with the atoms at rest and no spin. η is that tensor's asymmetry, from 0 to 1, and near 1 the sign of C_Q means little. Q is 2.85783 for ²H, −25.58 for ¹⁷O, 772 for ¹¹⁵In, 107 for ⁷¹Ga and 122 for ⁶⁷Zn, in mb (Pyykkö, Mol. Phys. 116, 1328, 2018), the last good to 8%. The cores are frozen, so their polarisation is left out. The atoms described are any H, any hydroxyl's O, the nearest metal to any H on metal and, where electrons are trapped, the nearby metal or pair of metals whose spheres gain most s electrons in r²SCAN. Beside an H, those must also match the metals that hold the electrons in our DFT code. If that leaves no O or no metal, the most changed one is added, which is that within 4 Å whose 1s level the defect moves most, up or down. In, Ga and Zn count as bonded to O within 2.65, 2.35 and 2.5 Å, and to H within 2.45, 2.2 and 2.25, and H to O within 1.3.", "film's_making": "The film is modelled by 8 cubic, periodic and stoichiometric cells of 174 atoms, with no surface and no hydrogen of their own. A learned potential cooled each from a melt, at 10 K/ps from 1,900 to 700 K, at no pressure. r²SCAN relaxed the cells to zero pressure, though a cube keeps a shear stress of about 1 GPa, and aged them: it put a vacancy (neutral, and +2) or a proton at each O, or a hydride beside each metal atom, relaxed, undid that and relaxed again, and kept any form that was over 0.04 eV lower with no O–O or metal–metal bond. A wider search can still find lower ones. A sputtered or ALD film isn't made so, and its structure may differ.", "known_errors": "Against PySCF's r²SCAN with all electrons in 11 small molecules, the gradients at In, Ga and Zn were on average 10 to 12% too small with the usual potentials, and 2 to 4% with semicore ones, which free the next s and p shells. With either they were about 4% too small at O, and 3% too large at H. In four cells of amorphous InGaZnO₄, semicore potentials raised In's by 10%, Ga's by 9% and Zn's by 4%. No value here is corrected for that. In five defects' cells with the usual potentials, a cutoff of 600 eV or four k-points moved an element's in r²SCAN by under 1% on average. No larger cell was tried, and no second code has repeated a film.", "lab_check": "Against seven measured couplings of Zn, Ga and O in crystalline oxides and hydroxides, r²SCAN's median miss was 20%, which misses our bar of 15%, LAK's 20% and HSE06's 18%. r²SCAN's were 20 to 26% too small at three Ga, 43% at the one Zn, and up to 17% too large at three O. With semicore potentials, which we tried afterwards, its median miss was 18%. We found none at In or H, or in a film.", "series": "Quadrupole couplings: oxygen vacancies in amorphous In–Ga–Zn oxide (In:Ga:Zn = 1:4:1)", "cell": {"name": "cell 2, site 112", "atoms_with_no_defect": "In12 Ga48 Zn12 O102", "side_Å": 12.82, "film's_density_g/cm³": 5.53}, "charge": "+2", "metals_about_the_vacant_site_in_the_perfect_film": "InGa2", "atoms_within_4_Å_of_the_defect_or_described_below,_by_their_numbers_in_this_cell,_xyz_in_Å": "the vacant site: 0.00 0.00 0.00; Ga 53: 0.47 1.32 -1.52; Ga 12: -2.03 0.73 0.69; O 86: 1.46 1.82 0.03; Ga 22: 0.90 1.57 1.78; O 123: -1.41 2.04 -0.62; O 109: -1.80 -0.88 1.68; O 145: 1.12 -0.15 2.43; O 153: -2.53 -0.47 -0.83; O 164: 1.67 -0.03 -2.18; O 125: -0.92 1.76 1.90; O 142: -0.52 -2.45 -1.25; O 169: -0.90 0.54 -2.66; In 7: 1.61 -1.97 -1.41; Ga 47: -0.28 -1.36 2.58; Ga 33: -1.58 -1.29 -2.28; O 115: 2.00 -2.47 0.54; Ga 26: -2.64 1.43 -2.18; O 155: -0.07 -3.11 2.14; O 98: 0.94 3.05 -2.15; In 1: -3.42 -1.86 0.71", "nuclei": [{"nucleus": "¹⁷O of atom 86", "is": "the most changed O within 4 Å", "neighbours_(and_how_many_O_each_metal_has)": "Ga at 1.85 Å (4 O), Ga at 1.91 Å (5 O), Ga at 2.05 Å (5 O)", "from_the_defect_Å": 2.34, "in_the_perfect_film": "Ga at 1.83 Å (4 O), Ga at 1.87 Å (5 O), Ga at 1.97 Å (6 O)", "moved_from_there_Å": 0.23, "in_the_perfect_film_in_r²SCAN": {"C_Q_MHz": -4.72, "η": 0.81}, "C_Q_MHz": {"r²SCAN": 5.71, "LAK": 5.4, "HSE06": 5.88}, "η": {"r²SCAN": 0.23, "LAK": 0.22, "HSE06": 0.25}}, {"nucleus": "⁷¹Ga of atom 53", "is": "the most changed metal within 4 Å", "neighbours": "O at 1.89, 1.91, 1.92, 1.94 and 2.20 Å; nearest metal Ga at 3.00 Å", "from_the_defect_Å": 2.07, "in_the_perfect_film": "O at 1.90, 1.91, 1.97, 2.04, 2.08 and 2.16 Å; nearest metal In at 2.96 Å", "moved_from_there_Å": 0.22, "in_the_perfect_film_in_r²SCAN": {"C_Q_MHz": -21.4, "η": 0.68}, "C_Q_MHz": {"r²SCAN": 18.5, "LAK": 18.6, "HSE06": 19.1}, "η": {"r²SCAN": 0.8, "LAK": 0.8, "HSE06": 0.81}}], "other_atoms_within_4_Å": {"columns": "the atom (and its neighbours), its distance from the defect in Å, C_Q in MHz in the perfect film in r²SCAN, the same here in r²SCAN, LAK and HSE06, and η here in r²SCAN", "rows": ["Ga 12 (5 O, was 6 O) 2.27 -6.4 7.9 7.9 8.1 0.76", "Ga 22 (4 O) 2.54 17.4 -7.1 -7.0 -7.2 0.96", "O 123 (Ga4) 2.56 -2.89 -2.18 -2.14 -2.21 0.82", "O 109 (InGa2) 2.62 -4.52 4.94 4.59 5.16 0.57", "O 145 (InGa2) 2.68 5.86 5.71 5.34 5.90 0.42", "O 153 (InGa3, was InGa2) 2.70 4.91 4.52 4.25 4.72 0.63", "O 164 (InGa2) 2.75 5.59 6.27 5.97 6.42 0.41", "O 125 (Ga3) 2.75 5.17 5.72 5.46 5.85 0.46", "O 142 (InGa2) 2.80 3.47 5.06 4.78 5.22 0.39", "O 169 (Ga4) 2.86 2.43 2.76 2.69 2.79 0.62", "In 7 (5 O) 2.91 91 -152 -152 -157 0.64", "Ga 47 (4 O) 2.93 22.6 17.7 17.7 18.3 0.51", "Ga 33 (5 O) 3.06 -17.8 -16.6 -16.8 -17.1 0.50", "O 115 (InGa2) 3.23 6.69 5.78 5.45 5.93 0.39", "Ga 26 (6 O, was 5 O) 3.71 -19.9 -20.1 -20.2 -20.8 0.59", "O 155 (Ga2Zn) 3.78 -5.80 -5.63 -5.36 -5.82 0.83", "O 98 (Ga3Zn) 3.84 2.82 2.97 2.86 3.09 0.61", "In 1 (5 O) 3.96 -259 -241 -240 -254 0.63"]}, "run_times": ["r²SCAN ground state, with core levels and field gradients, in VASP, 2 runs (173 to 174 atoms): 696 to 726 s each on 16 vCPUs (AMD EPYC, Intel Xeon).", "LAK ground state, with core levels and field gradients, in VASP (173 atoms): 988 s on 16 vCPUs (AMD EPYC).", "HSE06 ground state, with core levels and field gradients, in VASP (173 atoms): 5,550 s on 16 vCPUs (AMD EPYC)."]}